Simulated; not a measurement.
{"formula": "K3Ni2O4", "space_group": "P2_1/m", "property": "electric field gradients and quadrupole couplings", "method": {"name": "r²SCAN+U (U = 2.4 eV on Ni)", "program": "our DFT code", "known_error": "In our tests on 74 crystals, none a known magnet or with a U, 83 quadrupole couplings lay typically 10% from the measured ones, but small ones can be far off, and in four salts with nearly degenerate d orbitals Fe's Mössbauer splittings were mostly 1.6 to 3 times too large."}, "notes": ["The gradients are for atoms at rest. Vzz is the tensor's principal value of largest size. A coupling is the size of eQVzz/h, for the isotope's tabulated quadrupole moment Q (Stone, IAEA, INDC(NDS)-0833, 2021). A site's number counts its element's sites in the structure's order.", "The gradients are those of the magnetic state, whose order, uneven filling of the orbitals or slight distortion can give a site a gradient or an asymmetry that the structure's symmetry forbids. Where it makes a site's atoms differ, the largest is given. An NQR line leaves out the hyperfine field of that order, which would split it.", "The remaining notes are on the crystal's structure and ground state.", "In our tests on oxides, the gap in r²SCAN with a U missed measured ones by 0.5 eV on average, and was about as often too wide as too narrow.", "r²SCAN+U can choose the wrong magnetic order, or give one to a crystal that really has none.", "With a U, an order of the d orbitals can distort a crystal far more than it really does."], "caution": "Some of these results are doubtful; see the notes after them.", "structure": {"cell": {"a": 5.386, "b": 10.525, "c": 5.472, "beta": 112.19}, "sites": [["K", "2e", 0.2924, 0.25, 0.7078], ["K", "4f", 0.3472, 0.5719, 0.6472], ["Ni", "2a", 0, 0, 0], ["Ni", "2e", 0.9381, 0.25, 0.0745], ["O", "4f", 0.1378, 0.1159, 0.2772], ["O", "4f", 0.2602, 0.616, 0.1337]], "relaxed_in": "r²SCAN+U (U = 2.4 eV on Ni)", "starting_structure": "a measured one from the Crystallography Open Database"}, "values": {"sites": {"K1": {"Vzz_1e21_V_per_m2": -1.81, "asymmetry": 0.42, "Vzz_axis": "at 43° to its shortest bond (to O)", "isotope": "39K", "quadrupole_coupling_size_MHz": 2.64, "highest_NQR_line_MHz": 1.36}, "K2": {"Vzz_1e21_V_per_m2": 3.39, "asymmetry": 0.5, "Vzz_axis": "at 79° to its shortest bond (to O)", "isotope": "39K", "quadrupole_coupling_size_MHz": 4.95, "highest_NQR_line_MHz": 2.57}, "Ni1": {"Vzz_1e21_V_per_m2": -11.4, "asymmetry": 0.65, "isotope": "61Ni", "quadrupole_coupling_size_MHz": 44.8, "highest_NQR_line_MHz": 24.0}, "Ni2": {"Vzz_1e21_V_per_m2": -16.8, "asymmetry": 0.19, "isotope": "61Ni", "quadrupole_coupling_size_MHz": 66.0, "highest_NQR_line_MHz": 33.2}, "O1": {"Vzz_1e21_V_per_m2": -7.8, "asymmetry": 0.52, "isotope": "17O", "quadrupole_coupling_size_MHz": 4.83, "highest_NQR_line_MHz": 1.38}, "O2": {"Vzz_1e21_V_per_m2": -4.18, "asymmetry": 0.5, "isotope": "17O", "quadrupole_coupling_size_MHz": 2.59, "highest_NQR_line_MHz": 0.744}}}, "ground_state": {"method": "r²SCAN+U", "program": "our DFT code", "energy_above_hull_meV_per_atom": 0, "magnetic_order": "ferromagnetic", "kind_of_order_is_decided_in_this_method": false}, "notes_on_the_results": {"notes": ["The gradient at Ni1 and Ni2 is less sure than the known error says. In our repeats of gradients over 0.3 × 10²¹ V/m² that passed our other checks, our DFT code's and VASP's sizes differed by over a quarter at 17 of 48 sites of Ni and 12 of 44 of Ir, against 4% of all others.", "The remaining notes are on the crystal's structure and ground state.", "The crystal's structure is within 0.1 Å of space group Cmcm.", "The crystal's relaxation began in space group Cmcm with 18 atoms in the primitive cell, and didn't keep that symmetry.", "The magnetic order is undecided, since the lowest states are too close to rank with confidence.", "The gap depends on the order: in r²SCAN+U and on the same k-points, another state, with opposed spins and no net moment, has a gap that is 0.06 eV wider.", "The electrons with a U may settle in several states, and this is the lowest that a search found in this cell."]}, "run_times": {"this_property": ["Our DFT code, r²SCAN+U single point with electric field gradients (18 atoms, 144 k-points, spin-polarised): 53 s on 16 vCPUs (AMD EPYC)."]}}